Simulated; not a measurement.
{"formula": "LiSrPuO5", "space_group": "C2/c", "property": "relaxed structure and formation energy", "method": {"name": "r²SCAN", "program": "dft", "known_error": "On compounds of Pa to Cm in our tests, with or without rVV10, it missed over 50 measured formation enthalpies by 0.07 to 0.08 eV per atom and 147 volumes by 2.2% on average."}, "notes": ["A learned potential took the relaxation's first steps, and DFT finished it. No distortion of lower symmetry was looked for, except any that an order of spins or orbitals brings, so the crystal may be unstable against one.", "The values with spin–orbit coupling rest on a further run, with no atom moved and the spins started along c. All the others leave it out. With Pa to Cm we haven't tested the coupling's effect on the formation energy against measurement, and it can differ much between functionals and between programs.", "The hull is built from a list of measured and predicted phases of these elements, in the same method. Most of those were relaxed by a learned potential and then loosely by DFT, which in a few left the potential's cell as it was.", "In our tests the cohesive energies of Th to Cm missed by up to 1 eV per atom.", "The density takes Pu's mass number as 244.", "A label such as O1 counts that element's sites, in the structure's order.", "The formation energy is relative to bcc Li, fcc Sr (ferromagnetic in r²SCAN, unlike the real metal; the moments lower that metal by about 8 meV per Sr atom), distorted δ-Pu (not its usual form, antiferromagnetic in r²SCAN, unlike the real metal) and O₂ molecules.", "Our list of phases has no other structure of this formula, so none was compared.", "A partly filled 5f shell has several states in r²SCAN, and a calculation can end in one that is up to 0.1 eV per atom above the lowest, with another gap and another ranking of the magnetic orders.", "The moments on plutonium are the spins alone, without the orbital moment, which opposes the spin and is usually as large or larger. The real moments on plutonium, and their order, may be quite different, or they may vanish.", "Plutonium has no stable isotope, so this crystal is radioactive.", "With spin–orbit coupling a gap in r²SCAN is usually too narrow, so it needn't be nearer the real one than the gap without.", "r²SCAN can choose the wrong magnetic order, or give one to a crystal that really has none."], "values": {"formation_energy_eV_per_atom": -2.666, "energy_above_hull_meV_per_atom": 22, "cohesive_energy_eV_per_atom": 5.27, "band_gap_eV": 1.79, "gap_is_direct": false, "least_direct_gap_eV": 1.84, "density_g_per_cm3": 5.85, "volume_Å3_per_atom": 14.85, "magnetic_order": "antiferromagnetic", "kind_of_order_is_decided_in_this_method": true, "net_moment_μB_per_formula_unit": 0.0, "formation_energy_with_spin_orbit_eV_per_atom": -2.744, "band_gap_with_spin_orbit_eV": 1.38, "dimensions_of_bonding": 3, "is_polar": false, "nearest_neighbours_Å": {"Pu–O": 1.9, "Li–O": 1.98, "Sr–O": 2.44}, "neighbours": {"Li": "4 O at 1.98 Å [LiO₄ tetrahedron, angles 94 to 118°]", "Sr": "7 O at 2.44 to 2.78 Å", "Pu": "6 O (2 at 1.90, 2 at 1.97 and 2 at 2.11 Å) [PuO₆ octahedron, uneven bonds, angles 85 to 95°]", "O1": "2 Pu at 2.11 Å (145° apart) and 1 Sr at 2.44 Å", "O2": "1 Pu at 1.90 Å, 1 Li at 1.98 Å and 1 Sr at 2.55 Å", "O3": "1 Pu at 1.97 Å, 1 Li at 1.98 Å and 2 Sr at 2.59 and 2.78 Å"}, "shortest_distances_of_other_pairs_Å": {"Li–Sr": 3.45, "Li–Pu": 3.5, "Sr–Pu": 3.57}, "lowest_mixture_of_other_formulas": [{"formula": "SrPuO4", "space_group": "Pbcm", "share_of_atoms": 0.5, "formation_energy_eV_per_atom": -3.02, "structure_is_by_analogy": true}, {"formula": "Li5PuO6", "space_group": "C2/m", "share_of_atoms": 0.25, "formation_energy_eV_per_atom": -2.358, "structure_is_from": "Alexandria"}, {"formula": "LiSr2PuO6", "space_group": "P2_1/c", "share_of_atoms": 0.208, "formation_energy_eV_per_atom": -2.819, "structure_is_from": "Alexandria"}, {"formula": "O2", "space_group": "C2/m", "share_of_atoms": 0.042, "formation_energy_eV_per_atom": -0.028, "structure_is_from": "the Materials Project"}], "energy_above_that_mixture_meV_per_atom": 22}, "structure": {"cell": {"a": 7.013, "b": 9.39, "c": 8.01, "beta": 115.75}, "sites": [["Li", "4e", 0, 0.0549, 0.25], ["Sr", "4e", 0, 0.4225, 0.25], ["Pu", "4c", 0.25, 0.25, 0], ["O", "4e", 0, 0.6818, 0.25], ["O", "8f", 0.0529, 0.1993, 0.0943], ["O", "8f", 0.2463, 0.4457, 0.0864]], "relaxed_in": "r²SCAN", "before_relaxation": {"source": "a calculated one from the Alexandria database", "space_group": "C2/c", "cell": {"a": 7.144, "b": 9.488, "c": 8.056, "beta": 115.72}, "sites": [["Li", "4e", 0, 0.0546, 0.25], ["Sr", "4e", 0, 0.4242, 0.25], ["Pu", "4c", 0.25, 0.25, 0], ["O", "4e", 0, 0.6848, 0.25], ["O", "8f", 0.0566, 0.2005, 0.0981], ["O", "8f", 0.2453, 0.4466, 0.0839]]}}, "notes_on_the_results": {"notes": ["Through its 4 O, Li shares an edge with 1 Sr, and corners with 4 Sr and 4 Pu. Through its 7 O, Sr shares edges with 1 Li, 2 Sr and 4 Pu, and corners with 4 Li. Through its 6 O, Pu shares edges with 4 Sr, and corners with 4 Li and 2 Pu (Pu–O–Pu 145°).", "The band gap is indirect, from the zone-boundary point k = (0, 1, 0) to Γ. The least direct gap lies at the zone-boundary point k = (0, 1, 0). r²SCAN puts the filled 5f levels of plutonium too high and the empty ones too low, so the real gap may be much wider than r²SCAN's, as it was by 1.5 to 2 eV in our tests of three dioxides. Here k is in the reciprocal axes of the conventional cell."]}, "run_times": {"relaxation_and_ground_state": ["The learned potential PET-OMat, first guess at the structure, which DFT may not use (16 atoms): 7 s on 4 vCPUs (AMD EPYC).", "r²SCAN single point, 8 runs: from 7 s (16 atoms, 30 k-points, light settings) to 55 s (16 atoms, 45 k-points, spin-polarised) on 4 vCPUs, summing to 3.6 min.", "r²SCAN single point, 15 runs (spin-polarised): from 15 s to 85 s (both of those: 32 atoms, 24 k-points, light settings) on 16 vCPUs (Intel Xeon), summing to 11 min.", "r²SCAN relaxation (16 atoms, 45 k-points, spin-polarised, 7 steps): 52 s on 16 vCPUs (Intel Xeon).", "r²SCAN single point with band energies, 4 runs (16 atoms, spin-polarised): from 12 s (30 k-points, bands at 15 k-points) to 79 s (180 k-points, bands at 34 k-points) on 16 vCPUs, summing to 3.7 min.", "r²SCAN+SOC single point with band energies, 2 runs (16 atoms, 30 k-points): 62 s (bands at 15 k-points) and 6.8 min (with a search for the band edges over many further k-points) on 16 vCPUs (Intel Xeon).", "Together these used 6.5 vCPU-hours."]}}